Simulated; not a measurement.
{"formula": "Ba8Ir2Au", "space_group": "C2/m", "property": "Mössbauer parameters", "of": {"nucleus": "193Ir"}, "method": {"name": "r²SCAN", "program": "dft", "known_error": "These runs use's own PAW data, which differ from the ground state's."}, "notes": ["Spin–orbit coupling is left out, which can move the gradients at and beside Ir and Au. In our tests it moved some heavy elements' by next to nothing, and Bi's in Bi₂Se₃ by over half."], "values": {"sites": {"Ir": {"isomer_shift_mm_per_s": 3.12, "quadrupole_splitting_mm_per_s": -1.77, "Vzz_1e21_V_per_m2": -11.3, "asymmetry": 0.33, "Vzz_axis": "along c"}}}, "structure": {"cell": {"a": 14.46, "b": 11.078, "c": 6.624, "beta": 91.88}, "sites": [["Ba", "4i", 0.184, 0, 0.7371], ["Ba", "4i", 0.3992, 0, 0.2521], ["Ba", "8j", 0.1103, 0.2333, 0.2385], ["Ir", "4i", 0.3834, 0, 0.7541], ["Au", "2a", 0, 0, 0]], "relaxed_in": "r²SCAN", "starting_structure": "a calculated one from the Alexandria database"}, "ground_state": {"method": "r²SCAN", "program": "dft", "energy_above_hull_meV_per_atom": null, "magnetic_order": "none"}, "notes_on_the_results": {"notes": ["The parameters are for atoms at rest. Velocities are for the γ ray of 73 keV. The splitting has the sign of eQVzz, for the ground level's tabulated quadrupole moment Q of +751 mb (Stone, IAEA, INDC(NDS)-0833, 2021).", "By Löwdin's projections in the DFT code, Ir's d orbitals hold 8.33 electrons, and dxy + dx²−y² − (dxz + dyz)/2 − dz² is −0.06, with z along the axis of Vzz. These counts move charge from anions to cations, so they compare only between sites with like neighbours, and to about 0.03 electron. A positive imbalance makes Vzz more positive, but uneven p orbitals, which aren't counted, often outweigh it.", "The isomer shift is against Ir metal, from the density at the nucleus by a straight line that is fitted to the measured shifts of 7 sites. So few sites make the known error itself unsure, and five of them are complex ions, which we calculated in salts of our own choice.", "The remaining notes are on the crystal's structure and ground state.", "We don't give the energy above the hull, which is in doubt."]}, "run_times": {"this_property": ["r²SCAN single point with electric field gradients (11 atoms, 336 k-points): 3.2 min on 4 vCPUs (Intel Xeon).", "r²SCAN single point with electric field gradients on a coarser k-mesh as a check (11 atoms, 192 k-points): 1.8 min on 4 vCPUs (Intel Xeon).", "r²SCAN single point (11 atoms, 192 k-points): 26 s on 16 vCPUs (AMD EPYC).", "Together these used 27 vCPU-minutes."]}}